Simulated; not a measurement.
{"material": "amorphous Al₀.₉Sc₀.₁O₁.₅ on GaN", "family": "amorphous insulators on GaN and silicon carbide", "design": {"channel": "GaN", "host": "Al", "guest": "Sc", "share": 0.1, "nitrogen": 0}, "what": "one cell of amorphous Al₀.₉Sc₀.₁O₁.₅", "formula": "Al45Sc5O75", "method": "Quenched from the melt with the learned potential PET-MAD, which also gave the vibrations, and relaxed with its cell in r²SCAN (our DFT code). The gap with vibrations is from one snapshot, so its difference from the gap at rest is noisy. A gap is at Γ. It passes over one filled level for every 20 anions, and up to as many empty ones that are spread over fewer than ten atoms. Our DFT code is version 0.2.0, and VASP is version 6.6.1, in our patched build r10. PET-MAD gives forces in two ways, as the gradient of its energy and by a quicker direct prediction, which needn't agree with it. This cell was quenched with the gradient, and the glasses in the method's own check against measurements with the direct forces. The optical permittivity is from r²SCAN in VASP.", "check_against_measurements": {"summary": "Barriers for holes were compared with 18 photoemission values from three groups, mostly of simple oxides on GaN. A change of insulator within one group's values was 0.63 eV off, against 1.03 eV for predicting no change, but among the metal oxides alone it was hardly better than predicting no change. Barriers for electrons failed the same check (1.6 eV off, no better than no change), and oxynitrides, the interface's own dipole and the other properties are unchecked.", "properties": {"barrier for holes": {"bar": "missed, with an error in a change of 0.63 eV, where 0.5 was allowed and predicting no change gives 1.03", "least_change_taken_as_resolved": "0.65 eV"}}, "failed": {"barrier for electrons": "an error in a change of 1.63 eV, against a bar of 0.50 and 1.60 for predicting no change"}}, "known_limit": "Against 12 measured cases on GaN and SiC, ten of this method's conduction edges were within about 0.8 eV, as often high as low. MgO's was about 3 eV too low, and that of an oxide of Al and Ti 1.5 eV too high. So a change in the barrier for electrons between insulators was no better than predicting none.", "caveats": ["By our own rule, a cell is partly crystallised if its cations' strongest Bragg peak is over half a perfect crystal's. Glassy ones have 0.15 to 0.4 of it, and some lie between.", "The hybrid's gaps of these glasses can miss those of real films by about 2 eV either way. Silica's is 9.9 eV against a measured 8.9 (Afanas'ev and Stesmans, 2000), and MgO's barriers on GaN are 2.3 eV for holes and 0.1 for electrons, against a measured 1.2 and 2.8 (Supardan and colleagues, 2019)."], "quench_ps": 13.8, "partly_crystallised": false, "density_g_cm3": 3.042, "optical_permittivity_zz": 2.811, "gap_ev": {"r2scan": 4.427, "hse06": 5.579, "dielectric_dependent_pbe0": 7.389, "dielectric_dependent_pbe0_with_vibrations": 7.128}, "cations": {"Al": {"anions_around": 4.511, "median_bond_angstrom": 1.806}, "Sc": {"anions_around": 6.0, "median_bond_angstrom": 2.119}}, "largest_force_left_ev_angstrom": 0.031, "structure_from_learned_potential": {"lattice_angstrom": [[11.335, 0.0, 0.0], [0.0, 11.335, 0.0], [0.0, 0.0, 11.335]], "sites_fractional": [["O", 0.7932, 0.4729, 0.5026], ["O", 0.2308, 0.4524, 0.9403], ["Sc", 0.8424, 0.1161, 0.933], ["O", 0.9893, 0.299, 0.1225], ["Al", 0.8958, 0.3786, 0.6072], ["O", 0.1807, 0.4622, 0.383], ["O", 0.8305, 0.1244, 0.1017], ["Al", 0.8892, 0.3743, 0.0337], ["Al", 0.8036, 0.6922, 0.1958], ["O", 0.9483, 0.6614, 0.1466], ["O", 0.8358, 0.4519, 0.739], ["O", 0.5639, 0.0472, 0.6661], ["Al", 0.07, 0.3916, 0.2919], ["Al", 0.1319, 0.3733, 0.0345], ["O", 0.754, 0.792, 0.5304], ["Al", 0.7267, 0.3783, 0.8289], ["O", 0.1933, 0.2262, 0.006], ["Sc", 0.767, 0.9216, 0.3971], ["O", 0.7232, 0.6776, 0.0619], ["Al", 0.9112, 0.7845, 0.5392], ["O", 0.8925, 0.6658, 0.8942], ["O", 0.9514, 0.6919, 0.4037], ["O", 0.6634, 0.8102, 0.8593], ["Al", 0.0257, 0.7378, 0.2688], ["O", 0.4038, 0.2597, 0.6526], ["O", 0.8795, 0.2466, 0.5204], ["Al", 0.4485, 0.5624, 0.6684], ["O", 0.4286, 0.9723, 0.2848], ["O", 0.2438, 0.9871, 0.8952], ["O", 0.6354, 0.2969, 0.5157], ["O", 0.504, 0.7314, 0.2533], ["Al", 0.4503, 0.7447, 0.1026], ["Al", 0.2219, 0.5261, 0.8077], ["O", 0.5298, 0.703, 0.68], ["O", 0.6856, 0.0743, 0.4555], ["O", 0.4226, 0.8747, 0.8425], ["Al", 0.3235, 0.2036, 0.1038], ["Al", 0.4739, 0.3719, 0.23], ["O", 0.0174, 0.4537, 0.5391], ["O", 0.1836, 0.2409, 0.539], ["Al", 0.7738, 0.4312, 0.2753], ["O", 0.2438, 0.7722, 0.6961], ["Al", 0.7456, 0.2173, 0.4417], ["Sc", 0.3981, 0.5097, 0.9983], ["O", 0.6462, 0.4812, 0.9056], ["O", 0.1334, 0.7055, 0.9964], ["Al", 0.7829, 0.7587, 0.9456], ["O", 0.5436, 0.5083, 0.1372], ["Al", 0.9199, 0.196, 0.2215], ["O", 0.3747, 0.5644, 0.8056], ["Al", 0.1803, 0.5014, 0.5321], ["O", 0.4052, 0.4935, 0.3064], ["Al", 0.6096, 0.7406, 0.5435], ["Al", 0.8331, 0.9737, 0.1616], ["O", 0.8159, 0.1004, 0.7453], ["O", 0.5333, 0.9019, 0.0555], ["O", 0.5572, 0.4606, 0.6333], ["O", 0.7759, 0.438, 0.1147], ["O", 0.9669, 0.0444, 0.2366], ["O", 0.0348, 0.244, 0.3358], ["O", 0.6595, 0.0727, 0.9078], ["Al", 0.3767, 0.9507, 0.9847], ["Al", 0.1523, 0.2992, 0.682], ["O", 0.7931, 0.2659, 0.2985], ["O", 0.1074, 0.8609, 0.2035], ["O", 0.3262, 0.8424, 0.0864], ["Al", 0.3322, 0.089, 0.3377], ["Al", 0.6656, 0.5306, 0.0476], ["O", 0.0247, 0.0876, 0.5887], ["O", 0.013, 0.1019, 0.8652], ["O", 0.3928, 0.3479, 0.0924], ["Al", 0.1674, 0.124, 0.8896], ["Sc", 0.1123, 0.9523, 0.5357], ["O", 0.9326, 0.9173, 0.4523], ["Al", 0.923, 0.5788, 0.7658], ["Al", 0.2843, 0.7142, 0.5498], ["Al", 0.5543, 0.5792, 0.296], ["O", 0.1641, 0.6619, 0.2557], ["O", 0.9229, 0.6534, 0.6326], ["O", 0.1407, 0.6547, 0.5403], ["O", 0.5533, 0.8728, 0.4688], ["Sc", 0.5376, 0.056, 0.1787], ["O", 0.4966, 0.6741, 0.9696], ["O", 0.3425, 0.5726, 0.5579], ["Al", 0.0083, 0.6253, 0.005], ["Al", 0.9611, 0.1365, 0.7191], ["O", 0.237, 0.1124, 0.2057], ["Al", 0.6353, 0.4605, 0.4902], ["Al", 0.5429, 0.3048, 0.6416], ["O", 0.1854, 0.025, 0.3919], ["O", 0.4426, 0.2073, 0.2546], ["O", 0.2173, 0.1893, 0.7611], ["Al", 0.2075, 0.7468, 0.1229], ["O", 0.9983, 0.2901, 0.704], ["O", 0.7258, 0.593, 0.2802], ["O", 0.6131, 0.4185, 0.3287], ["O", 0.0022, 0.4687, 0.982], ["O", 0.8224, 0.2944, 0.9205], ["O", 0.324, 0.8033, 0.4387], ["O", 0.4144, 0.0922, 0.0408], ["O", 0.0212, 0.845, 0.6456], ["Al", 0.0369, 0.2054, 0.4851], ["Al", 0.1196, 0.0101, 0.2498], ["Al", 0.517, 0.7492, 0.8337], ["O", 0.8432, 0.8337, 0.2437], ["Al", 0.5445, 0.0309, 0.5172], ["O", 0.642, 0.2697, 0.757], ["O", 0.1705, 0.4265, 0.1747], ["O", 0.4041, 0.0972, 0.4803], ["O", 0.5801, 0.6125, 0.4575], ["O", 0.9308, 0.4659, 0.311], ["O", 0.262, 0.9987, 0.6403], ["O", 0.6937, 0.9957, 0.2345], ["Al", 0.6625, 0.113, 0.7571], ["Al", 0.3098, 0.1485, 0.6083], ["O", 0.2045, 0.4406, 0.6787], ["O", 0.8014, 0.906, 0.01], ["Al", 0.4455, 0.8369, 0.3567], ["Al", 0.648, 0.9319, 0.9588], ["Al", 0.9245, 0.5457, 0.4492], ["Al", 0.0894, 0.7122, 0.676], ["Al", 0.26, 0.5356, 0.2557], ["Al", 0.2894, 0.9087, 0.7627], ["O", 0.0822, 0.5999, 0.7855], ["O", 0.3307, 0.6223, 0.1213]]}, "structure_after_r2scan": {"lattice_angstrom": [[10.983, -0.097, 0.016], [-0.097, 11.393, -0.23], [0.016, -0.23, 11.515]], "sites_fractional": [["O", 0.7931, 0.465, 0.5053], ["O", 0.246, 0.4595, 0.9253], ["Sc", 0.8499, 0.1038, 0.923], ["O", 0.9851, 0.2991, 0.1388], ["Al", 0.9011, 0.37, 0.6063], ["O", 0.1668, 0.4706, 0.377], ["O", 0.8651, 0.1029, 0.0933], ["Al", 0.894, 0.3642, 0.0396], ["Al", 0.8043, 0.6835, 0.2036], ["O", 0.9521, 0.6547, 0.1586], ["O", 0.8401, 0.4458, 0.7401], ["O", 0.5567, 0.0465, 0.6634], ["Al", 0.065, 0.3838, 0.2747], ["Al", 0.1508, 0.3836, 0.0238], ["O", 0.7651, 0.8187, 0.515], ["Al", 0.736, 0.3718, 0.8346], ["O", 0.1924, 0.2308, 0.0032], ["Sc", 0.8069, 0.942, 0.3871], ["O", 0.7203, 0.6693, 0.0717], ["Al", 0.9189, 0.7736, 0.5339], ["O", 0.8889, 0.6491, 0.9054], ["O", 0.9333, 0.6719, 0.4054], ["O", 0.6547, 0.786, 0.8631], ["Al", 0.0192, 0.7593, 0.2959], ["O", 0.4062, 0.2694, 0.659], ["O", 0.8872, 0.2404, 0.5133], ["Al", 0.4561, 0.5788, 0.6437], ["O", 0.4185, 0.9751, 0.2878], ["O", 0.2485, 0.9939, 0.8923], ["O", 0.6326, 0.2951, 0.5138], ["O", 0.4938, 0.7363, 0.2608], ["Al", 0.4453, 0.7497, 0.1083], ["Al", 0.2324, 0.5408, 0.8006], ["O", 0.5379, 0.7157, 0.6684], ["O", 0.6933, 0.07, 0.4555], ["O", 0.426, 0.8697, 0.8495], ["Al", 0.3177, 0.1999, 0.1078], ["Al", 0.4637, 0.3733, 0.2378], ["O", 0.0172, 0.4582, 0.5455], ["O", 0.1945, 0.241, 0.5401], ["Al", 0.7645, 0.4218, 0.2719], ["O", 0.2431, 0.7853, 0.6929], ["Al", 0.7467, 0.2164, 0.4412], ["Sc", 0.4003, 0.5123, 0.0172], ["O", 0.6498, 0.4731, 0.9122], ["O", 0.1311, 0.7005, 0.0027], ["Al", 0.774, 0.7426, 0.9517], ["O", 0.5403, 0.507, 0.1428], ["Al", 0.9149, 0.1905, 0.2267], ["O", 0.3848, 0.6006, 0.7844], ["Al", 0.1768, 0.5069, 0.5283], ["O", 0.3974, 0.5016, 0.3086], ["Al", 0.6181, 0.7542, 0.5366], ["Al", 0.829, 0.9625, 0.1529], ["O", 0.8168, 0.0979, 0.7381], ["O", 0.5329, 0.9003, 0.0594], ["O", 0.5577, 0.4659, 0.6283], ["O", 0.772, 0.4255, 0.1156], ["O", 0.9414, 0.0422, 0.2768], ["O", 0.0418, 0.2414, 0.332], ["O", 0.6608, 0.0582, 0.8989], ["Al", 0.3727, 0.9484, 0.9884], ["Al", 0.1622, 0.306, 0.6795], ["O", 0.7812, 0.2576, 0.2952], ["O", 0.0943, 0.8721, 0.2001], ["O", 0.3192, 0.8457, 0.0891], ["Al", 0.3309, 0.1027, 0.3384], ["Al", 0.667, 0.5215, 0.0541], ["O", 0.0256, 0.0746, 0.5742], ["O", 0.0173, 0.0957, 0.8491], ["O", 0.3848, 0.3454, 0.1006], ["Al", 0.1714, 0.1292, 0.8825], ["Sc", 0.1364, 0.94, 0.5321], ["O", 0.9913, 0.8729, 0.4211], ["Al", 0.9227, 0.5786, 0.7678], ["Al", 0.2772, 0.7232, 0.5487], ["Al", 0.549, 0.5839, 0.3], ["O", 0.1645, 0.6847, 0.2706], ["O", 0.9138, 0.6684, 0.6514], ["O", 0.1311, 0.6594, 0.5456], ["O", 0.5388, 0.8731, 0.4724], ["Sc", 0.5352, 0.0501, 0.1815], ["O", 0.4861, 0.6706, 0.9775], ["O", 0.3413, 0.5855, 0.5407], ["Al", 0.0045, 0.6171, 0.0167], ["Al", 0.9666, 0.132, 0.7049], ["O", 0.2264, 0.1104, 0.2039], ["Al", 0.6338, 0.4594, 0.4877], ["Al", 0.5494, 0.3118, 0.6438], ["O", 0.174, 0.054, 0.398], ["O", 0.4317, 0.211, 0.2598], ["O", 0.2202, 0.1971, 0.76], ["Al", 0.1947, 0.7556, 0.1308], ["O", 0.0035, 0.2865, 0.7], ["O", 0.7197, 0.5851, 0.2797], ["O", 0.6034, 0.4142, 0.3308], ["O", 0.0083, 0.4597, 0.9859], ["O", 0.8268, 0.2834, 0.9243], ["O", 0.2969, 0.8269, 0.4469], ["O", 0.4149, 0.0905, 0.0467], ["O", 0.0213, 0.8546, 0.6389], ["Al", 0.0606, 0.1818, 0.4694], ["Al", 0.1069, 0.0161, 0.2586], ["Al", 0.4981, 0.7269, 0.8316], ["O", 0.8403, 0.8304, 0.2432], ["Al", 0.5469, 0.0294, 0.5154], ["O", 0.6458, 0.268, 0.7561], ["O", 0.1691, 0.4395, 0.1673], ["O", 0.4089, 0.1034, 0.4782], ["O", 0.5838, 0.6158, 0.4597], ["O", 0.9229, 0.4519, 0.3077], ["O", 0.2777, 0.0049, 0.6439], ["O", 0.6964, 0.9999, 0.2324], ["Al", 0.6601, 0.1106, 0.7552], ["Al", 0.3197, 0.1525, 0.6097], ["O", 0.2151, 0.4499, 0.6726], ["O", 0.795, 0.8926, 0.0081], ["Al", 0.4288, 0.844, 0.3616], ["Al", 0.6395, 0.9188, 0.9478], ["Al", 0.9248, 0.5277, 0.4425], ["Al", 0.082, 0.7226, 0.6826], ["Al", 0.2502, 0.5499, 0.2603], ["Al", 0.3018, 0.9175, 0.762], ["O", 0.0868, 0.6075, 0.7835], ["O", 0.3245, 0.627, 0.1304]]}, "run_times": ["r²SCAN and HSE06 on the channel's crystal in our DFT code (4 atoms): 11 s on 16 vCPUs (Intel Xeon).", "melt and quench of the insulator on the channel with PET-MAD, 10 runs (302 atoms): 1,386 to 2,720 s each on 16 vCPUs (AMD EPYC).", "r²SCAN relaxation of the stack in our DFT code, 10 runs (392 atoms): 270 to 1,560 s each on 16 vCPUs (AMD EPYC, Intel Xeon).", "melt, quench and vibrations of the glass with PET-MAD, on its energy's gradient, 6 runs (125 atoms): 2,994 to 4,761 s each on 4 vCPUs (AMD EPYC, Intel Xeon).", "r²SCAN relaxation of the glass in our DFT code, 6 runs (125 atoms): 98 to 219 s each on 16 vCPUs (AMD EPYC).", "levels of the glass in our DFT code, once with HSE06 and twice with dielectric-dependent PBE0, 6 runs (125 atoms): 138 to 210 s each on 16 vCPUs (AMD EPYC)."]}